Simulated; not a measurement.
{"material": "GaN with Ca on 16.7% of the cation sites and Ti on 16.7% of the cation sites, stress-free", "wanted": "its permittivity, stiffness and piezoelectric constants", "series": ["GaN with 8 X on cation sites and 8 Ti on cation sites, in a cell of 48 formula units, stress-free: the element X changes", "GaN with n Ca on cation sites and n Ti on cation sites, in a cell of 48 formula units, stress-free: the number n changes", "GaN with 8 Ca on cation sites and 8 X on cation sites, in a cell of 48 formula units, stress-free: the element X changes"], "method": "Plane-wave PAW DFT in our DFT code, at 0 K, in a neutral periodic cell of 48 formula units, Ga32Ca8Ti8N48, with a smooth cutoff centred at 570 eV (510 in HSE06). Structures were searched with the learned potential PET-MAD, and relaxed on the forces of r²SCAN+rVV10. The cations are in one fixed quasi-random arrangement. The cell's a and c are relaxed, and it keeps its hexagonal shape. Values in r²SCAN, PBEsol, LDA and HSE06 are each relaxed again in that functional, on its own lattice. Gaps are between the last filled and the first empty level on four k-points that include Γ, after a search for lower electronic states. Optical permittivities and Born charges are by perturbation theory, on k-points that our DFT code refines. The ions' harmonic response, the stiffness and the Berry phases are by finite differences on a shifted 2×2×2 k-mesh, and in HSE06 on those four points.", "definitions": "Permittivities are relative and at fixed strain, stiffnesses are at fixed field, and piezoelectric constants are the proper ones. All are those of one domain, with no part from moving walls, hopping defects or a change of phase. Axis 3 is c, from a cation to the anion that it bonds along c, and the tensors are averaged about it. d33f = e33/C33 and e31f = e31 − e33·C13/C33 are a clamped film's, kt² = e33²/(e33² + ε₀·ε33·C33), and the sound speed is the longitudinal one at open circuit. The effective polar frequency is that at which one vibration with all the Born charges' strength would give the ions' part of the permittivity. The shifts are means along axis 3, for a field or a strain along it, and linearity is tested only there. Coordinations are Hoppe's effective ones.", "known_errors": ["Mean errors of r²SCAN+rVV10 against measurements at room temperature, with marks that were set beforehand: undoped wurtzites' stiffness, 5% on 15 values (mark 10%); undoped wurtzites' piezoelectric constants, 17% on 6 values (mark 20%); undoped wurtzites' static permittivity, 8% on 5 values (mark 15%); d33 in wurtzite alloys other than AlScN, 57% on 4 values (mark 30%), which misses; their gain in d33, 37% on 6 changes with doping (mark 50%); wurtzites' optical permittivity, 12% on 11 values (mark 10%) and 37% on 5 changes with doping (mark 50%), which misses.", "For GaN alone, the sizes were off by these amounts: static permittivity +0 to +1% (2 values); stiffness −2 to +5% (5 values); optical permittivity +1% (1 value).", "Most alloys' measured values are films' or resonators', and laboratories differ by up to about half, so that error may not all be the method's. Strained films, GaN's piezoelectric constants and hosts other than AlN, GaN and ZnO weren't checked against measurements.", "Against denser k-meshes, in three alloys, the semilocal permittivities, stiffnesses and e33 moved by 0.2% at most, and the shears' e by under 2%.", "In 8 polar cells VASP, along our DFT code's patterns of shifts, differed on average by 12.6% in the ions' part of ε33, 1.2% in e33 and 0.3% in C33.", "In 12 nitride alloys, the standard deviation between two or three quasi-random arrangements was 0 to 8% in e33, 1 to 12% in d33f and 0 to 5% in ε33."], "phases": {"wurtzite": {"static_permittivity_33": {"r²SCAN+rVV10": 13.84, "r²SCAN": 14.1, "PBEsol": 14.77, "LDA": 14.23, "HSE06": 13.87}, "static_permittivity_11": {"r²SCAN+rVV10": 11.67, "r²SCAN": 11.76, "PBEsol": 12.42, "LDA": 12.06, "HSE06": 11.29}, "optical_permittivity_33": {"r²SCAN+rVV10": 6.17, "r²SCAN": 6.14, "PBEsol": 6.78, "LDA": 6.69, "HSE06": 5.65}, "optical_permittivity_11": {"r²SCAN+rVV10": 6.03, "r²SCAN": 6.01, "PBEsol": 6.6, "LDA": 6.51, "HSE06": 5.54}, "e33_C_per_m2": {"r²SCAN+rVV10": 1.16, "r²SCAN": 1.05, "PBEsol": 1.15, "LDA": 1.27, "HSE06": 1.0}, "e31_C_per_m2": {"r²SCAN+rVV10": -0.47, "r²SCAN": -0.45, "PBEsol": -0.47, "LDA": -0.5, "HSE06": -0.46}, "e15_C_per_m2": {"r²SCAN+rVV10": -0.27, "r²SCAN": -0.25, "PBEsol": -0.27, "LDA": -0.3, "HSE06": -0.24}, "d33_pm_per_V": {"r²SCAN+rVV10": 8.0, "r²SCAN": 7.1, "PBEsol": 8.5, "LDA": 9.0, "HSE06": 6.7}, "d31_pm_per_V": {"r²SCAN+rVV10": -3.4, "r²SCAN": -3.2, "PBEsol": -3.7, "LDA": -3.9, "HSE06": -3.0}, "d15_pm_per_V": {"r²SCAN+rVV10": -4.0, "r²SCAN": -3.6, "PBEsol": -4.2, "LDA": -4.4, "HSE06": -3.3}, "d33f_pm_per_V": {"r²SCAN+rVV10": 4.81, "r²SCAN": 4.36, "PBEsol": 5.07, "LDA": 5.29, "HSE06": 4.1}, "e31f_C_per_m2": {"r²SCAN+rVV10": -1.0, "r²SCAN": -0.91, "PBEsol": -1.0, "LDA": -1.11, "HSE06": -0.9}, "thickness_coupling_kt2_percent": {"r²SCAN+rVV10": 4.4, "r²SCAN": 3.5, "PBEsol": 4.3, "LDA": 5.1, "HSE06": 3.2}, "C33_GPa": {"r²SCAN+rVV10": 242, "r²SCAN": 240, "PBEsol": 228, "LDA": 241, "HSE06": 243}, "C11_GPa": {"r²SCAN+rVV10": 262, "r²SCAN": 259, "PBEsol": 249, "LDA": 264, "HSE06": 266}, "C12_GPa": {"r²SCAN+rVV10": 129, "r²SCAN": 125, "PBEsol": 123, "LDA": 133, "HSE06": 125}, "C13_GPa": {"r²SCAN+rVV10": 110, "r²SCAN": 106, "PBEsol": 106, "LDA": 115, "HSE06": 106}, "C44_GPa": {"r²SCAN+rVV10": 68, "r²SCAN": 69, "PBEsol": 64, "LDA": 67, "HSE06": 72}, "sound_speed_along_c_km_per_s": {"r²SCAN+rVV10": 7.08, "r²SCAN": 7.05, "PBEsol": 6.87, "LDA": 7.0, "HSE06": 7.08}, "gap_eV": {"r²SCAN+rVV10": 1.74, "r²SCAN": 1.75, "PBEsol": 1.47, "LDA": 1.43, "HSE06": 2.71}, "lattice_constants_A": {"r²SCAN+rVV10": [3.3, 5.244], "r²SCAN": [3.307, 5.26], "PBEsol": [3.3, 5.246], "LDA": [3.27, 5.195], "HSE06": [3.305, 5.254]}, "what_explains_them_in_r²SCAN+rVV10": {"c_over_a": 1.589, "mean_u": 0.3836, "least_and_most_buckling_of_a_column_A": [0.26, 0.74], "volume_per_cation_site_A3": 24.72, "density_g_per_cm3": 5.048, "by_element": {"Ga": {"coordination": 3.9, "bond_A": 1.955, "bader_charge_e": 1.64, "born_charge_11_33_e": [2.76, 2.84], "shift_against_N_pm_per_MV_per_cm": 0.33, "shift_against_N_pm_per_percent_of_strain": 0.73}, "Ca": {"coordination": 4.0, "bond_A": 2.278, "bader_charge_e": 1.45, "born_charge_11_33_e": [2.23, 2.35], "shift_against_N_pm_per_MV_per_cm": 0.44, "shift_against_N_pm_per_percent_of_strain": 2.48}, "Ti": {"coordination": 3.9, "bond_A": 1.926, "bader_charge_e": 2.02, "born_charge_11_33_e": [3.47, 3.71], "shift_against_N_pm_per_MV_per_cm": 0.32, "shift_against_N_pm_per_percent_of_strain": 1.37}, "N": {"coordination": 3.5, "bond_A": 1.962, "bader_charge_e": -1.67, "born_charge_11_33_e": [-2.79, -2.9]}}, "largest_shear_stress_that_the_held_shape_leaves_GPa": 0.7, "effective_polar_frequency_11_33_per_cm": [506, 450], "ions'_part_of_the_permittivity_33": {"linear": 7.67, "between fields of ±1 MV/cm": 7.68}, "with_the_ions_clamped": {"e33_C_per_m2": -0.89, "C33_GPa": 363}, "ions'_part_of_e33_C_per_m2": {"linear": 2.05, "between strains of ±0.5%": 2.05}}}}, "changes": {"from": "GaN, stress-free", "the wurtzite phase's static permittivity along c": {"r²SCAN+rVV10": 3.3, "r²SCAN": 3.47, "PBEsol": 3.58, "LDA": 3.53, "HSE06": 3.59, "methods_agree_on_the_sign": "yes"}, "the wurtzite phase's e33, in C/m²": {"r²SCAN+rVV10": 0.37, "r²SCAN": 0.32, "PBEsol": 0.4, "LDA": 0.46, "HSE06": 0.23, "methods_agree_on_the_sign": "yes"}, "the wurtzite phase's d33 with its plane clamped, in pm/V": {"r²SCAN+rVV10": 2.85, "r²SCAN": 2.54, "PBEsol": 3.11, "LDA": 3.31, "HSE06": 2.18, "methods_agree_on_the_sign": "yes"}, "the wurtzite phase's thickness coupling kt², in %": {"r²SCAN+rVV10": 2.8, "r²SCAN": 2.1, "PBEsol": 2.8, "LDA": 3.4, "HSE06": 1.6, "methods_agree_on_the_sign": "yes"}, "the wurtzite phase's C33, in GPa": {"r²SCAN+rVV10": -162, "r²SCAN": -159, "PBEsol": -154, "LDA": -168, "HSE06": -158, "methods_agree_on_the_sign": "yes"}}, "r²SCAN+rVV10_structure_of_the_wurtzite_phase": {"cell_A": [[9.899, 0.0, 0.0], [0.0, 11.43, 0.0], [0.0, 0.0, 10.488]], "fractional_positions": {"Ga": "0.9968 0.0029 0.9988; 0.1707 0.2447 0.0022; 0.0029 0.1579 0.2497; 0.9953 0.0031 0.5027; 0.1629 0.2572 0.5037; 0.9990 0.1708 0.7491; 0.1615 0.4190 0.7447; 0.9851 0.6685 0.2579; 0.1591 0.9187 0.2529; 0.9969 0.4984 0.5076; 0.9934 0.6657 0.7413; 0.1562 0.9134 0.7484; 0.3319 0.1625 0.2579; 0.5059 0.4123 0.2602; 0.5062 0.2521 0.4996; 0.3327 0.5002 0.0150; 0.5048 0.7376 0.0010; 0.5098 0.9198 0.2593; 0.5149 0.7511 0.4985; 0.5097 0.9040 0.7480; 0.8389 0.2504 0.9954; 0.6695 0.1628 0.2561; 0.6710 0.0005 0.5052; 0.8363 0.2454 0.5007; 0.6713 0.1719 0.7432; 0.8365 0.4144 0.7446; 0.6648 0.4938 0.0019; 0.8296 0.9208 0.2597; 0.6757 0.4989 0.5002; 0.8316 0.7552 0.5078; 0.6735 0.6637 0.7450; 0.8390 0.9262 0.7478", "Ca": "0.1650 0.4082 0.2419; 0.3317 0.9913 0.9942; 0.3332 0.9951 0.4893; 0.3344 0.1612 0.7382; 0.5060 0.4238 0.7509; 0.3314 0.6913 0.7589; 0.6616 0.0108 0.9879; 0.8254 0.7550 0.9843", "Ti": "0.9977 0.4975 0.9935; 0.1560 0.7434 0.0119; 0.1534 0.7483 0.4916; 0.5026 0.2586 0.0098; 0.3377 0.6705 0.2419; 0.3283 0.5029 0.4985; 0.8323 0.4127 0.2469; 0.6699 0.6652 0.2539", "N": "0.9947 0.9953 0.1891; 0.1664 0.2206 0.1830; 0.0013 0.1668 0.4370; 0.1635 0.4264 0.4547; 0.0041 0.0084 0.6866; 0.1445 0.2633 0.6861; 0.0054 0.1700 0.9384; 0.1667 0.4174 0.9548; 0.9729 0.5110 0.1778; 0.1550 0.7453 0.2011; 0.9885 0.6606 0.4429; 0.1340 0.9010 0.4343; 0.9975 0.5017 0.6940; 0.1349 0.7579 0.6671; 0.0187 0.6493 0.9295; 0.1405 0.8912 0.9394; 0.3347 0.9919 0.2242; 0.5037 0.2487 0.2012; 0.3314 0.1941 0.4404; 0.5063 0.4236 0.4462; 0.3319 0.9639 0.7095; 0.5219 0.2458 0.6750; 0.3459 0.1899 0.9545; 0.4932 0.4196 0.9734; 0.3564 0.5120 0.2053; 0.5086 0.7485 0.1972; 0.3331 0.6727 0.4326; 0.5287 0.9050 0.4383; 0.3111 0.5044 0.6722; 0.5282 0.7479 0.6750; 0.3232 0.6664 0.9866; 0.5070 0.8827 0.9288; 0.6698 0.0022 0.2052; 0.8375 0.2506 0.1879; 0.6728 0.1670 0.4399; 0.8395 0.4124 0.4314; 0.6704 0.0031 0.6932; 0.8379 0.2516 0.6869; 0.6666 0.2036 0.9301; 0.8350 0.4181 0.9382; 0.6709 0.4966 0.1958; 0.8238 0.7524 0.2095; 0.6762 0.6624 0.4351; 0.8353 0.9182 0.4477; 0.6979 0.5096 0.6774; 0.8351 0.7555 0.6968; 0.6441 0.6422 0.9294; 0.8494 0.9357 0.9244"}}, "run_times": ["one phase's search with PET-MAD, and its r²SCAN+rVV10 relaxations in our DFT code, 2 runs (96 atoms): 151 to 298 s each on 8 vCPUs (AMD EPYC).", "r²SCAN+rVV10 relaxations and responses to fields and strains, for 1 phase, in our DFT code (96 atoms): 122 s on one H200.", "the phases relaxed again in r²SCAN, in our DFT code, with steps from PET-MAD (96 atoms): 69 s on 8 vCPUs (AMD EPYC).", "r²SCAN relaxations and responses to fields and strains, for 1 phase, in our DFT code (96 atoms): 82 s on one H200.", "the phases relaxed again in PBEsol, in our DFT code, with steps from PET-MAD (96 atoms): 50 s on 8 vCPUs (AMD EPYC).", "PBEsol relaxations and responses to fields and strains, for 1 phase, in our DFT code (96 atoms): 76 s on one H200.", "the phases relaxed again in LDA, in our DFT code, with steps from PET-MAD (96 atoms): 60 s on 8 vCPUs (AMD EPYC).", "LDA relaxations and responses to fields and strains, for 1 phase, in our DFT code (96 atoms): 60 s on one H200.", "HSE06 relaxations and responses to fields and strains, for 1 phase, in our DFT code (96 atoms): 215 s on one H200."]}